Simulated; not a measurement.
{"series": "The ions of HfCl₃₋ₙ(NH2)ₙ, in the gas", "what_changes": "the number of Cl ligands that NH2 replaces, n", "about": "These values are gathered from the members' own records, and the series may have further members that aren't given here. A pair of members is compared in the methods that have both. The methods disagree on it if two put it in opposite orders, each by more than any stated margin, and it's otherwise too close to tell if one is within that margin. Signs are counted likewise. A percentage is null where the mean size is within the margin. Agreement between methods doesn't show that they're right.", "quantities": [{"quantity": "the vertical ionisation energy, in eV", "methods_and_checks": ["Single points in PySCF, in a triple-zeta basis with diffuse functions (quadruple zeta for CCSD(T)), on ωB97X-D3(BJ) structures, with a shared spin–orbit shift and, unless the value is vertical, zero-point energy. A member may never have been made. The check that follows covers only the members that are marked as within it. On 24 measured vertical ionisation energies of transition metals' compounds (d⁰ and d¹⁰ halides and oxides, metallocenes and two carbonyls), ωB97M-V is off by a mean of 0.22 eV (2.3%), which passes the limit of 5% that was set beforehand, as do its trends."], "members": [{"member": "HfCl3", "ωB97M-V": 8.03, "PBE0-D3(BJ)": 8.06, "r²SCAN-D4": 8.1, "B2GP-PLYP-D3(BJ)": 8.01, "CCSD(T)": 8.01}, {"member": "HfCl2(NH2)", "ωB97M-V": 7.3, "PBE0-D3(BJ)": 7.34, "r²SCAN-D4": 7.39, "B2GP-PLYP-D3(BJ)": 7.28, "CCSD(T)": 7.29}, {"member": "HfCl(NH2)2", "ωB97M-V": 6.6, "PBE0-D3(BJ)": 6.64, "r²SCAN-D4": 6.7, "B2GP-PLYP-D3(BJ)": 6.58, "CCSD(T)": 6.61}, {"member": "Hf(NH2)3", "ωB97M-V": 5.91, "PBE0-D3(BJ)": 5.97, "r²SCAN-D4": 6.02, "B2GP-PLYP-D3(BJ)": 5.9, "CCSD(T)": 5.95}], "agreement": {"margin": 0.05, "all methods": {"on_each_member's_sign": {"agree": 4, "disagree": 0}, "on_each_pair's_order": {"agree": 6, "disagree": 0}}, "PBE0-D3(BJ) against ωB97M-V": {"on_each_member's_sign": {"agree": 4, "disagree": 0}, "on_each_pair's_order": {"agree": 6, "disagree": 0}, "mean_difference": 0.0425, "mean_absolute_difference_as_percent_of_the_mean_size": 0.6, "mean_absolute_difference_in_changes_between_members_as_percent_of_their_mean_size": 1.3}, "r²SCAN-D4 against ωB97M-V": {"on_each_member's_sign": {"agree": 4, "disagree": 0}, "on_each_pair's_order": {"agree": 6, "disagree": 0}, "mean_difference": 0.0925, "mean_absolute_difference_as_percent_of_the_mean_size": 1.3, "mean_absolute_difference_in_changes_between_members_as_percent_of_their_mean_size": 1.8}, "B2GP-PLYP-D3(BJ) against ωB97M-V": {"on_each_member's_sign": {"agree": 4, "disagree": 0}, "on_each_pair's_order": {"agree": 6, "disagree": 0}, "mean_difference": -0.0175, "mean_absolute_difference_as_percent_of_the_mean_size": 0.3, "mean_absolute_difference_in_changes_between_members_as_percent_of_their_mean_size": 0.4}, "CCSD(T) against ωB97M-V": {"on_each_member's_sign": {"agree": 4, "disagree": 0}, "on_each_pair's_order": {"agree": 6, "disagree": 0}, "mean_difference": 0.005, "mean_absolute_difference_as_percent_of_the_mean_size": 0.3, "mean_absolute_difference_in_changes_between_members_as_percent_of_their_mean_size": 2.8}}}, {"quantity": "the adiabatic ionisation energy, in eV", "methods_and_checks": ["Single points in PySCF, in a triple-zeta basis with diffuse functions (quadruple zeta for CCSD(T)), on ωB97X-D3(BJ) structures, with a shared spin–orbit shift and, unless the value is vertical, zero-point energy. A member may never have been made. Each ion has the lowest form that any start reached. Other isomers weren't searched for, and may lie lower. The check that follows covers only the members that are marked as within it. On 23 measured adiabatic ionisation energies of transition metals' compounds (small oxides, carbonyls, Cp compounds and three monofluorides), ωB97M-V is off by a mean of 0.22 eV (2.9%), which passes the limit of 5% that was set beforehand, as do its trends."], "members": [{"member": "HfCl3", "ωB97M-V": 7.78, "PBE0-D3(BJ)": 7.75, "r²SCAN-D4": 7.78, "B2GP-PLYP-D3(BJ)": 7.75, "CCSD(T)": 7.8}, {"member": "HfCl2(NH2)", "ωB97M-V": 7.09, "PBE0-D3(BJ)": 7.08, "r²SCAN-D4": 7.12, "B2GP-PLYP-D3(BJ)": 7.08, "CCSD(T)": 7.12}, {"member": "HfCl(NH2)2", "ωB97M-V": 6.42, "PBE0-D3(BJ)": 6.43, "r²SCAN-D4": 6.47, "B2GP-PLYP-D3(BJ)": 6.42, "CCSD(T)": 6.48}, {"member": "Hf(NH2)3", "ωB97M-V": 5.76, "PBE0-D3(BJ)": 5.79, "r²SCAN-D4": 5.83, "B2GP-PLYP-D3(BJ)": 5.78, "CCSD(T)": 5.86}], "agreement": {"margin": 0.05, "all methods": {"on_each_member's_sign": {"agree": 4, "disagree": 0}, "on_each_pair's_order": {"agree": 6, "disagree": 0}}, "PBE0-D3(BJ) against ωB97M-V": {"on_each_member's_sign": {"agree": 4, "disagree": 0}, "on_each_pair's_order": {"agree": 6, "disagree": 0}, "mean_difference": 0.0, "mean_absolute_difference_as_percent_of_the_mean_size": 0.3, "mean_absolute_difference_in_changes_between_members_as_percent_of_their_mean_size": 3.0}, "r²SCAN-D4 against ωB97M-V": {"on_each_member's_sign": {"agree": 4, "disagree": 0}, "on_each_pair's_order": {"agree": 6, "disagree": 0}, "mean_difference": 0.0375, "mean_absolute_difference_as_percent_of_the_mean_size": 0.6, "mean_absolute_difference_in_changes_between_members_as_percent_of_their_mean_size": 3.4}, "B2GP-PLYP-D3(BJ) against ωB97M-V": {"on_each_member's_sign": {"agree": 4, "disagree": 0}, "on_each_pair's_order": {"agree": 6, "disagree": 0}, "mean_difference": -0.005, "mean_absolute_difference_as_percent_of_the_mean_size": 0.2, "mean_absolute_difference_in_changes_between_members_as_percent_of_their_mean_size": 2.4}, "CCSD(T) against ωB97M-V": {"on_each_member's_sign": {"agree": 4, "disagree": 0}, "on_each_pair's_order": {"agree": 6, "disagree": 0}, "mean_difference": 0.0525, "mean_absolute_difference_as_percent_of_the_mean_size": 0.8, "mean_absolute_difference_in_changes_between_members_as_percent_of_their_mean_size": 4.0}}}, {"quantity": "the adiabatic electron affinity, in eV", "methods_and_checks": ["Single points in PySCF, in a triple-zeta basis with diffuse functions (quadruple zeta for CCSD(T)), on ωB97X-D3(BJ) structures, with a shared spin–orbit shift and, unless the value is vertical, zero-point energy. A member may never have been made. Each ion has the lowest form that any start reached. Other isomers weren't searched for, and may lie lower. The check that follows covers only the members that are marked as within it. On 36 measured adiabatic electron affinities of transition metals' compounds (mostly oxides and carbonyls, with only two halides), ωB97M-V is off by a mean of 0.20 eV (9.8%), which passes the limit of 12% that was set beforehand, as do its trends."], "members": [{"member": "HfCl3", "ωB97M-V": 1.34, "PBE0-D3(BJ)": 1.2, "r²SCAN-D4": 1.1, "B2GP-PLYP-D3(BJ)": 1.33, "CCSD(T)": 1.45}, {"member": "HfCl2(NH2)", "ωB97M-V": 0.94, "PBE0-D3(BJ)": 0.82, "r²SCAN-D4": 0.74, "B2GP-PLYP-D3(BJ)": 0.98, "CCSD(T)": 1.09}, {"member": "HfCl(NH2)2", "ωB97M-V": 0.55, "PBE0-D3(BJ)": 0.47, "r²SCAN-D4": 0.39, "B2GP-PLYP-D3(BJ)": 0.64, "CCSD(T)": 0.75}, {"member": "Hf(NH2)3", "ωB97M-V": 0.2, "PBE0-D3(BJ)": 0.15, "r²SCAN-D4": 0.08, "B2GP-PLYP-D3(BJ)": 0.32, "CCSD(T)": 0.42}], "agreement": {"margin": 0.05, "all methods": {"on_each_member's_sign": {"agree": 4, "disagree": 0}, "on_each_pair's_order": {"agree": 6, "disagree": 0}}, "PBE0-D3(BJ) against ωB97M-V": {"on_each_member's_sign": {"agree": 4, "disagree": 0}, "on_each_pair's_order": {"agree": 6, "disagree": 0}, "mean_difference": -0.0975, "mean_absolute_difference_as_percent_of_the_mean_size": 12.9, "mean_absolute_difference_in_changes_between_members_as_percent_of_their_mean_size": 8.1}, "r²SCAN-D4 against ωB97M-V": {"on_each_member's_sign": {"agree": 4, "disagree": 0}, "on_each_pair's_order": {"agree": 6, "disagree": 0}, "mean_difference": -0.18, "mean_absolute_difference_as_percent_of_the_mean_size": 23.8, "mean_absolute_difference_in_changes_between_members_as_percent_of_their_mean_size": 10.5}, "B2GP-PLYP-D3(BJ) against ωB97M-V": {"on_each_member's_sign": {"agree": 4, "disagree": 0}, "on_each_pair's_order": {"agree": 6, "disagree": 0}, "mean_difference": 0.06, "mean_absolute_difference_as_percent_of_the_mean_size": 8.6, "mean_absolute_difference_in_changes_between_members_as_percent_of_their_mean_size": 11.5}, "CCSD(T) against ωB97M-V": {"on_each_member's_sign": {"agree": 4, "disagree": 0}, "on_each_pair's_order": {"agree": 6, "disagree": 0}, "mean_difference": 0.17, "mean_absolute_difference_as_percent_of_the_mean_size": 22.4, "mean_absolute_difference_in_changes_between_members_as_percent_of_their_mean_size": 10.0}}}, {"quantity": "the peak of the total cross section for ionisation by electrons, in Å²", "methods_and_checks": ["The binary-encounter-Bethe (BEB) model, on PySCF's Hartree–Fock orbitals with its threshold moved to DFT's ionisation energy, or on G₀W₀'s levels from ωB97X-D3(BJ). Both have core potentials beyond Ne. On 1 measured peak cross section of a transition metal's compound, BEB on Hartree–Fock's levels is off by 0.30 Å² (2.0%), but that is too few to judge."], "members": [{"member": "HfCl3", "BEB on Hartree–Fock's levels": 13.0, "BEB on G₀W₀'s levels": 14.5}, {"member": "HfCl2(NH2)", "BEB on Hartree–Fock's levels": 12.9, "BEB on G₀W₀'s levels": 14.5}, {"member": "HfCl(NH2)2", "BEB on Hartree–Fock's levels": 12.9, "BEB on G₀W₀'s levels": 14.5}, {"member": "Hf(NH2)3", "BEB on Hartree–Fock's levels": 12.8, "BEB on G₀W₀'s levels": 14.7}], "agreement": {"BEB on G₀W₀'s levels against BEB on Hartree–Fock's levels": {"on_each_member's_sign": {"agree": 4, "disagree": 0}, "on_each_pair's_order": {"agree": 0, "disagree": 3, "too_close_to_tell": 3}, "mean_difference": 1.65, "mean_absolute_difference_as_percent_of_the_mean_size": 12.8, "mean_absolute_difference_in_changes_between_members_as_percent_of_their_mean_size": 200.0}}}, {"quantity": "the mean static electronic polarisability, in Å³", "methods_and_checks": ["ωB97M-V without its VV10 term, in PySCF, with all electrons in x2c-TZVPPall and diffuse functions. The polarisability is the electronic part alone, from the dipole in small static fields. The check that follows covers only the members that are marked as within it. On 16 measured polarisabilities (of hydrides, halides, three metallocenes and OsO4), ωB97M-V is off by a mean of 0.31 Å³ (3.6%), which passes the limit of 6% that was set beforehand, as do its trends."], "members": [{"member": "HfCl3", "ωB97M-V": 12.6}, {"member": "HfCl2(NH2)", "ωB97M-V": 12.4}, {"member": "HfCl(NH2)2", "ωB97M-V": 12.3}, {"member": "Hf(NH2)3", "ωB97M-V": 12.5}]}]}